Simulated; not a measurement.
{"formula": "TiNb3", "space_group": "P4/mmm", "property": "electric field gradients and quadrupole couplings", "method": {"name": "r²SCAN", "program": "dft", "known_error": "In our tests on 74 crystals, none a known magnet or with a U, 83 quadrupole couplings lay typically 10% from the measured ones, but small ones can be far off, and in four salts with nearly degenerate d orbitals Fe's Mössbauer splittings were mostly 1.6 to 3 times too large."}, "notes": ["The gradients are for atoms at rest. Vzz is the tensor's principal value of largest size. A coupling is the size of eQVzz/h, for the isotope's tabulated quadrupole moment Q (Stone, IAEA, INDC(NDS)-0833, 2021). A site's number counts its element's sites in the structure's order."], "caution": "Some of these results are doubtful; see the notes after them.", "structure": {"cell": {"a": 4.651, "c": 3.291}, "sites": [["Ti", "1a", 0, 0, 0], ["Nb", "1c", 0.5, 0.5, 0], ["Nb", "2e", 0, 0.5, 0.5]], "relaxed_in": "r²SCAN", "starting_structure": "a calculated one from the Alexandria database"}, "values": {"sites": {"Ti": {"Vzz_1e21_V_per_m2": 0.66, "asymmetry": 0.15, "isotope": "49Ti", "quadrupole_coupling_size_MHz": 3.94, "highest_NQR_line_MHz": 0.842}, "Nb1": {"Vzz_1e21_V_per_m2": 2.32, "asymmetry": 0.82, "Vzz_axis": "at right angles to c", "isotope": "93Nb", "quadrupole_coupling_size_MHz": 18.0, "highest_NQR_line_MHz": 2.83}, "Nb2": {"Vzz_1e21_V_per_m2": -4.36, "asymmetry": 0.81, "Vzz_axis": "at right angles to c", "isotope": "93Nb", "quadrupole_coupling_size_MHz": 33.7, "highest_NQR_line_MHz": 5.31}}}, "ground_state": {"method": "r²SCAN", "program": "dft", "energy_above_hull_meV_per_atom": 38, "magnetic_order": "antiferromagnetic"}, "notes_on_the_results": {"notes": ["By Löwdin's projections, Nb1's d orbitals hold 4.43 electrons, and dxy + dx²−y² − (dxz + dyz)/2 − dz² is −0.02, with z along the axis of Vzz; Nb2's d orbitals hold 4.44 electrons, and dxy + dx²−y² − (dxz + dyz)/2 − dz² is +0.01, with z along the axis of Vzz. These counts move charge from anions to cations, so they compare only between sites with like neighbours, and to about 0.03 electron. A positive imbalance makes Vzz more positive, but uneven p orbitals, which aren't counted, often outweigh it.", "At Ti, a coarser mesh of k-points may change the gradient by up to a quarter, or by 0.04 × 10²¹ V/m² where it is small.", "The gradients are those of the magnetic state, whose order, uneven filling of the orbitals or slight distortion can give a site a gradient or an asymmetry that the structure's symmetry forbids. Where it makes a site's atoms differ, the largest is given. Vzz runs from −4.36 to −2.25 at Nb2. An NQR line leaves out the hyperfine field of that order, which would split it.", "Where the asymmetry is near 1, Vzz's sign and axis say little.", "The remaining notes are on the crystal's structure and ground state.", "DFT often gives a metal weak moments that the real one lacks, so this one's may not be real.", "In its magnetic order, a distortion strains the crystal by up to 1.0%, which is averaged out in the structure that is given."]}, "run_times": {"this_property": ["r²SCAN single point with electric field gradients, 2 runs (8 atoms, spin-polarised): 47 s (1,408 k-points) and 83 s (2,808 k-points) on 16 vCPUs (AMD EPYC).", "r²SCAN single point (8 atoms, 1,536 k-points, spin-polarised): 65 s on 16 vCPUs (AMD EPYC).", "Together these used 52 vCPU-minutes."]}}